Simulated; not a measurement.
{"formula": "Ba3TiNb2O9", "space_group": "P-3m1", "property": "plasma frequency and Fermi velocity", "method": {"name": "r²SCAN+U (U = 1.4 eV on Ti)", "program": "The DFT code and BoltzTraP2 26.3.1", "known_error": "In our tests on 28 metals, its plasma frequencies missed the measured ones by 13% in the median and were mostly too high, most of all in the magnets Fe and FeSn, at 1.7 and 2.6 times the measured."}, "notes": ["BoltzTraP2 interpolated the bands from 7756 irreducible k-points. The sums over the Fermi surface are at 300 K, without spin–orbit coupling, averaged over magnetic domains. The plasma frequency is Drude's, unscreened. All electrons are taken to have one mean free path λ, which isn't calculated. Correlations that make electrons heavier are left out.", "These figures depend on the U, and this method can leave a real Mott insulator metallic.", "These are the figures of the magnetic order that is given, and can change much with that order.", "The remaining notes are on the crystal's structure and ground state.", "r²SCAN+U can choose the wrong magnetic order, or give one to a crystal that really has none."], "caution": "The crystal's structure or ground state is in some doubt; see the notes after the results.", "structure": {"cell": {"a": 5.754, "c": 7.051}, "sites": [["Ba", "1a", 0, 0, 0], ["Ba", "2d", "1/3", "2/3", 0.3358], ["Ti", "1b", 0, 0, 0.5], ["Nb", "2d", "1/3", "2/3", 0.8284], ["O", "3e", 0.5, 0, 0], ["O", "6i", 0.1664, 0.8336, 0.6663]], "relaxed_in": "r²SCAN+U (U = 1.4 eV on Ti)", "starting_structure": "a calculated one from the Alexandria database"}, "values": {"plasma_frequency_eV": 3.12, "rms_fermi_velocity_1e5_m_per_s": 4.76, "resistivity_times_mean_free_path_1e-16_ohm_m2": 24.8, "lowest_plasma_frequency_eV": 2.99, "highest_plasma_frequency_eV": 3.35, "resistivity_times_mean_free_path_along_best_axis_1e-16_ohm_m2": 21.6, "resistivity_times_mean_free_path_along_worst_axis_1e-16_ohm_m2": 26.7}, "ground_state": {"method": "r²SCAN+U", "program": "dft", "energy_above_hull_meV_per_atom": 0, "magnetic_order": "antiferromagnetic", "kind_of_order_is_decided_in_this_method": false}, "notes_on_the_results": {"notes": ["The plasma frequency is 2.99 eV in the ab plane and 3.35 along c, with a root mean square of 3.12. On their own k-mesh, these sums have 0.22 states per eV and atom at the Fermi level.", "The resistivity times λ is 26.7 × 10⁻¹⁶ Ω m² in the ab plane and 21.6 along c, with a harmonic mean of 24.8.", "The remaining notes are on the crystal's structure and ground state.", "The magnetic order is undecided, since the lowest states are too close to rank with confidence.", "The ground state's Fermi level lies about 0.8 eV above a gap of about 2.7 eV, with 4 electrons between them for every 30 atoms.", "The crystal comes out as a metal with its U, which suits insulators: a U favours moments, and an order of charges or orbitals that would open a gap can be missed."]}, "run_times": {"this_property": ["r²SCAN+U single point with band energies, 25 runs (30 atoms, 288 k-points, spin-polarised): from 78 s (bands at 56 k-points) to 6.0 min (bands at 705 k-points) on 16 vCPUs (AMD EPYC), summing to 89 min.", "BoltzTraP2, band interpolation and Boltzmann transport, 5 runs (30 atoms, 14 bands): from 3 s (56 irreducible k-points) to 44 s (2,820 irreducible k-points) on 4 vCPUs, summing to 61 s.", "BoltzTraP2, band interpolation and Boltzmann transport (30 atoms, 14 bands, 7,756 irreducible k-points): 2.1 min on 32 vCPUs (AMD EPYC).", "Together these used 25 vCPU-hours."]}}